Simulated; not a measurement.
{"formula": "Hf2Cr3Al", "space_group": "R-3m", "property": "altermagnetism and spin splitting", "method": {"name": "r²SCAN", "program": "dft", "known_error": "Its classing of a given order agreed with a second analysis for all 137 antiferromagnets in our tests, so it is as sure as the calculated order and structure."}, "notes": ["The values leave out spin–orbit coupling.", "The remaining notes are on the crystal's structure and ground state.", "r²SCAN puts the magnetic metals Cr, Fe and Co too low in energy beside many of their compounds, so one that has been made can seem unstable, most of all where that element is among its competing phases.", "A non-collinear magnetic order, of which none was calculated, may be lower.", "r²SCAN can give a metal moments that are too large, or that the real one lacks, and can choose the wrong order.", "r²SCAN's large moments on Cr made several metals' volumes over 5% too large in our tests."], "caution": "The crystal's structure or ground state is in some doubt; see the notes after the results.", "values": {"is_altermagnet": false, "largest_spin_moment_within_a_sphere_μB": 2.69}, "structure": {"cell": {"a": 5.195, "c": 12.933}, "sites": [["Hf", "6c", 0, 0, 0.3787], ["Cr", "9d", 0.5, 0, 0.5], ["Al", "3a", 0, 0, 0]], "relaxed_in": "r²SCAN", "starting_structure": "a calculated one from the Alexandria database"}, "ground_state": {"method": "r²SCAN", "program": "dft", "energy_above_hull_meV_per_atom": 115, "magnetic_order": "antiferromagnetic"}, "notes_on_the_results": {"notes": ["In the calculated order, spins are opposed in 2/3 of the Cr–Cr pairs at 2.60 Å. The real crystal's pattern can be another.", "It isn't an altermagnet, since a translation takes one spin's atoms to the other's, which makes the two spins' bands the same at every k-point. None of the orders that were searched is one.", "The remaining notes are on the crystal's structure and ground state.", "In its magnetic order, a distortion strains the crystal by up to 1.8% and shifts atoms by up to 0.08 Å, which is averaged out in the structure that is given."]}}